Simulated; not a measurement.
{"formula": "La2Y3Pd2", "space_group": "C2/m", "property": "magnetic ground state among collinear orders", "method": {"name": "r²SCAN", "program": "dft", "known_error": "On metals with no moment on V to Ni or in an f shell in our tests, it told rightly whether a magnet has a net moment or is an antiferromagnet in 4 of 7, gave moments to 7 of 18 that have no magnetic order, and made weak magnets' moments several times too large. Its competing phases and elements may have used any of our builds. Put on one zero, their energies agreed within 0.13 meV per atom in nine of ten, but about one magnetic run in fifty ended in another state."}, "notes": ["The moments are spins alone, and a site's is that within a sphere whose radius is about 0.4 of its atom's shortest bond.", "A label such as Y1 counts that element's sites, in the structure's order.", "The polarisation is averaged over about 0.1 eV.", "r²SCAN can give a metal moments that are too large, or that the real one lacks, and can choose the wrong order."], "caution": "Some of these results are doubtful; see the notes after them.", "values": {"magnetic_order": "ferromagnetic", "kind_of_order_is_decided_in_this_method": true, "net_moment_μB_per_formula_unit": 0.52, "magnetisation_T": 0.03, "site_moments_μB": {"Y1": -0.04, "Y2": 0.11}, "spin_polarisation_at_fermi_level_percent": 5, "list_of_orders": [{"order": "parallel spins", "energy_meV_per_magnetic_atom": 0}, {"order": "no moments", "energy_meV_per_magnetic_atom": 37}]}, "structure": {"cell": {"a": 12.805, "b": 3.789, "c": 9.329, "beta": 117.73}, "sites": [["La", "4i", 0.3384, 0, 0.1875], ["Y", "2a", 0, 0, 0], ["Y", "4i", 0.1161, 0, 0.4376], ["Pd", "4i", 0.3358, 0, 0.76]], "relaxed_in": "r²SCAN", "starting_structure": "a calculated one from the Alexandria database"}, "ground_state": {"method": "r²SCAN", "program": "dft", "energy_above_hull_meV_per_atom": 17}, "notes_on_the_results": {"notes": ["By their coarse meshes of k-points, the list's energies can be several meV off.", "This is the lowest state found from 11 collinear starts. The list's distances and energies, per magnetic atom, are from rougher runs with fewer k-points, on the structure relaxed from parallel spins. With the two compared states relaxed and with the full k-points, the best other state lies 30 meV per magnetic atom higher. The atoms that count as magnetic here are 2/3 of the Y."]}}